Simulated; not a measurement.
{"fragment": "PF2", "formula": "PF2", "face": "Ni₂Al₃(10-11)", "about": "Part of a network of reactions for the thermal atomic layer deposition of Ni2Al3 on itself. The slab was cut from the crystal at rev-vdW-DF2's lattice (a = 4.023, c = 4.895 Å), and is 8.5 Å thick, with its lowest 56% of atoms held and Al outermost. In rev-vdW-DF2 it had the lowest surface energy of 27 endings of 9 low-index faces that aren't polar, each in its smallest cell, at chemical potentials midway between those of the film's equilibria with its two neighbouring solids. In rev-vdW-DF2's tests of this slab with Cl, CO and an adatom, a finer k-mesh than the energies' moved an energy of adsorption by up to 0.01 eV (0.9%), a wider cell (where the site was the same) by 0.01 eV (0.9%), and more held layers by 0.04 eV (2.9%), where the percentages are of those energies' mean size.", "method": "Plane-wave PAW DFT. rev-vdW-DF2 made the structures and vibrations, from starts that learned potentials proposed, and r²SCAN+rVV10, optB88-vdW and RPBE are single points on those structures. optB88-vdW is close kin to rev-vdW-DF2, so their agreement shows little, and RPBE has no dispersion, so it binds large fragments too weakly. A star marks what is adsorbed. Each fragment is alone in its cell on a clean face, where a film that grows is crowded and rough. Energies are electronic, with no zero-point energy unless they say so. The slab is Al60Ni30, with its lowest 50 atoms held, in a cell of 1.21 nm² by 25 Å, with a dipole correction. Its k-mesh is 2×2 shifted for structures and 3×3 for energies, which are extrapolated from a Gaussian smearing of 0.2 eV. Each energy had a search for lower electronic states. rev-vdW-DF2's also tested for a magnet, and the other methods have spin only where it found one. Free molecules and solids were relaxed in rev-vdW-DF2 too, in cells and meshes of their own, and each method has one cutoff for them and the slab. Atoms count as bonded within 1.22 times the sum of their covalent radii plus 0.1 Å, and hollows of different stacking aren't told apart. Wavenumbers are with the slab held still, so by the reduced mass the stretch of a bond to one of its atoms is too low, by up to about half where that atom is much the lighter.", "search": "The learned potential PET-MAD relaxed 112 starts, which were made by docking it at random sites. It then tried 64 changes to the lowest. Another learned potential relaxed 144 more starts. DFT relaxed 2 of the proposed structures.", "known_errors": ["Against 9 binding energies of H, O and small molecules on Ru, Rh and Ir, derived from measurements, the mean absolute error was 0.33 eV (29% of the mean size) in rev-vdW-DF2, 0.49 (43%) in r²SCAN+rVV10, 0.33 (29%) in optB88-vdW and 0.29 (25%) in RPBE. In rev-vdW-DF2, all of them were too strong. RPBE's error is mostly that of NH₃ and two alkanes, which it binds too weakly or not at all. In rev-vdW-DF2, 7 differences between them of over 0.2 eV (0.61 on average) were 25% off, and 100% had the right sign. So rev-vdW-DF2 missed our pass mark (0.2 eV and 25%, with differences under 50% off and 85% right in sign). Trends between faces are barely tested. No measured case had a halogen, a precursor or a large ligand, or was on Mo or a compound.", "A random 75 early fragments were searched again, about three times as hard and from another seed. In rev-vdW-DF2 that found a state over 0.1 eV lower (3% of a mean formation energy) in 6 of them, by at most 0.8 eV. The larger ones among them had had about 50 to 65 starts on PET-MAD, where later ones have 112."], "first_starts_that_became_something_else_on_PET-MAD": {"PF* + F*": 57, "2 F* + P*": 25}, "formation_energy_eV": {"reaction": "2 HF(g) + PH3(g) → PF2* + 2.5 H2(g)", "rev-vdW-DF2": -1.89, "r²SCAN+rVV10": -1.97, "optB88-vdW": -2.01, "RPBE": -1.28, "range": "0.73 eV, 41% of their mean size (0.12 eV without RPBE)", "signs": "agree"}, "in_rev-vdW-DF2": {"bonded": "P to 2 Al", "bonds_to_the_slab_Å": {"P2–Al(s)": [2.4, 2.41]}, "own_bonds_Å": {"F1–P2": 1.62, "P2–F3": 1.62}, "bader_charge_e": -0.95, "bader_charges_e": {"F1": -0.81, "P2": 0.66, "F3": -0.8}, "work_function_eV": {"clean": 3.87, "with_it": 4.27}, "largest_move_of_a_slab_atom_Å": 0.23, "wavenumbers_cm-1": "42 86 116 143 164 354 358 733 743", "structure_Å": "F1 0.00 0.00 2.94; P2 1.24 0.28 1.94; F3 2.32 0.61 3.09; Al(s) 1.54 -1.29 0.13; Al(s) 0.94 1.79 0.09"}, "doubts": ["Some of these results are doubtful; see the notes after them."], "notes_on_the_results": {"doubts": ["In DFT 1 of its 2 starts didn't stay whole, and the lowest of those became 2 F* + P*, so this minimum may be a high and short-lived one, whose energy is no guide to how strongly the face binds it."]}, "run_times": ["a search for a fragment's poses with the learned potential PET-MAD (93 atoms): 970 s on 16 vCPUs (Intel Xeon).", "relaxations with a learned potential, and not DFT (93 atoms): 21 s on one shared H100.", "rev-vdW-DF2 relaxation of a slab, 3 runs (90 to 93 atoms): 31 to 193 s each on 16 vCPUs (AMD EPYC).", "rev-vdW-DF2 single point on a slab, with a search for lower electronic states, 3 runs (90 to 93 atoms): 43 to 650 s each on 16 vCPUs (Intel Xeon).", "r²SCAN+rVV10 single point on a slab, with a search for lower electronic states, 2 runs (90 to 93 atoms): 135 to 271 s each on 16 vCPUs (AMD EPYC, Intel Xeon).", "optB88-vdW single point on a slab, with a search for lower electronic states, 2 runs (90 to 93 atoms): 32 to 93 s each on 16 vCPUs (AMD EPYC, Intel Xeon).", "RPBE single point on a slab, with a search for lower electronic states, 2 runs (90 to 93 atoms): 32 to 42 s each on 16 vCPUs (AMD EPYC).", "rev-vdW-DF2 force constants of an adsorbate by finite differences in the DFT code (93 atoms): 303 s on 16 vCPUs (Intel Xeon)."]}